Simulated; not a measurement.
{"formula": "Y5Te", "space_group": "Cm", "property": "magnetic ground state among collinear orders", "method": {"name": "r²SCAN", "program": "dft", "known_error": "On metals with no moment on V to Ni or in an f shell in our tests, it told rightly whether a magnet has a net moment or is an antiferromagnet in 4 of 7, gave moments to 7 of 18 that have no magnetic order, and made weak magnets' moments several times too large. Its competing phases and elements may have used any of our builds. Put on one zero, their energies agreed within 0.13 meV per atom in nine of ten, but about one magnetic run in fifty ended in another state."}, "notes": ["The moments are spins alone, and a site's is that within a sphere whose radius is about 0.4 of its atom's shortest bond.", "A label such as Y1 counts that element's sites, in the structure's order.", "The values with spin–orbit coupling rest on a further run, with no atom moved and the spins started along c. All the others leave it out.", "The polarisation is averaged over about 0.1 eV, and is negative since it favours the spin of the negative moments.", "r²SCAN can give a metal moments that are too large, or that the real one lacks, and can choose the wrong order."], "caution": "Some of these results are doubtful; see the notes after them.", "structure": {"cell": {"a": 11.93, "b": 3.825, "c": 8.669, "beta": 101.34}, "sites": [["Y", "2a", 0, 0, 0], ["Y", "2a", -0.0466, 0, 0.5857], ["Y", "2a", 0.2501, 0, 0.7482], ["Y", "2a", 0.3538, 0, 0.258], ["Y", "2a", 0.6402, 0, 0.3698], ["Te", "2a", 0.7132, 0, 1.0194]], "relaxed_in": "r²SCAN", "starting_structure": "a calculated one from the Alexandria database"}, "values": {"magnetic_order": "ferrimagnetic", "kind_of_order_is_decided_in_this_method": true, "net_moment_μB_per_formula_unit": 0.03, "magnetisation_T": 0.002, "site_moments_μB": {"Y1": -0.11, "Y2": -0.12, "Y3": -0.13, "Y4": 0.09, "Y5": 0.26}, "spin_polarisation_at_fermi_level_percent": -24, "with_spin_orbit": {"sizes_of_spin_moments_μB": {"Y": {"from": 0.09, "to": 0.25}}}, "without_it_on_the_same_k_points": {"sizes_of_spin_moments_μB": {"Y": {"from": 0.09, "to": 0.25}}}, "list_of_orders": [{"order": "parallel spins on Y5", "energy_meV_per_magnetic_atom": 0}, {"order": "spins opposed in none of the Y2–Y3 pairs at 3.59 Å, all of the Y2–Y5 pairs at 3.71 Å, all at 3.84 Å, half of the Y3–Y5 pairs at 6.10 Å and half of the Y2–Y5 pairs at 6.99 Å", "energy_meV_per_magnetic_atom": 22}, {"order": "spins opposed in none of the Y2–Y3 pairs at 3.59 Å, all of the Y2–Y5 pairs at 3.71 Å, all at 3.84 Å, none of the Y3–Y5 pairs at 6.10 Å and none of the Y2–Y5 pairs at 6.99 Å", "energy_meV_per_magnetic_atom": 39}]}, "ground_state": {"method": "r²SCAN", "program": "dft", "energy_above_hull_meV_per_atom": 116}, "notes_on_the_results": {"notes": ["By their coarse meshes of k-points, the list's energies can be several meV off.", "The crystal's relaxation moved far from the starting structure.", "The sites' moments are largely cancelled by an opposed spin that is spread over the other atoms and between them.", "This is the lowest state found from eight collinear starts. The list's distances and energies, per magnetic atom, are from rougher runs with fewer k-points, on the structure relaxed from parallel spins. With the two compared states relaxed and with the full k-points, the best other state whose large spins aren't parallel (spins opposed in all of the Y2–Y5 pairs at 3.71 Å, all at 3.84 Å, none of Y3–Y5 at 6.10 Å and all of Y2–Y5 at 6.99 Å) lies 18.5 meV per magnetic atom higher. The list leaves out further states, from +40 up. The atoms that count as magnetic here are 1/5 of the Y."]}}